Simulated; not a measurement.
{"formula": "ZrNiGe2", "space_group": "P4/nmm", "property": "magnetic moments under pressure", "method": {"name": "r²SCAN, from cells of slightly less and more volume with the shape and atoms relaxed, at 0 K", "program": "dft", "known_error": "In our tests of r²SCAN on three strongly magnetic metals, the net moment's fall with pressure was within 12% of the measured one in two of them, but three times too small in YFe₂, and in 29 crystals whose d ln m/d ln V was 1 or more, another meta-GGA found no magnetic order in half, and typically differed by a factor of two in the rest."}, "notes": ["The remaining notes are on the crystal's structure and ground state.", "r²SCAN can give a metal moments that are too large, or that the real one lacks, and can choose the wrong order."], "caution": "The crystal's structure or ground state is in some doubt; see the notes after the results.", "values": {"log_moment_slope_with_log_volume": 1.61, "hydrostatic_bulk_modulus_GPa": 131}, "structure": {"origin_choice": 2, "cell": {"a": 3.774, "c": 9.081}, "sites": [["Zr", "2c", 0.25, 0.25, 0.2587], ["Ni", "2a", 0.75, 0.25, 0], ["Ge", "2b", 0.75, 0.25, 0.5], ["Ge", "2c", 0.25, 0.25, 0.8405]], "relaxed_in": "r²SCAN", "starting_structure": "a calculated one from the Alexandria database"}, "ground_state": {"method": "r²SCAN", "program": "dft", "energy_above_hull_meV_per_atom": 49, "magnetic_order": "ferromagnetic", "kind_of_order_is_decided_in_this_method": false}, "notes_on_the_results": {"notes": ["With 2% less and more volume (steps of 0.02 in ln V), and the shape and atoms relaxed, in the same magnetic order, the pressure changes by +2.73 and −2.51 GPa, which is a bulk modulus of 131 GPa. Each 1% of volume changes a by 0.29% and c by 0.41%.", "The integral of the spin density's size, which is 0.18 μB per atom, changes by −3.40% when squeezed and by +3.05% when stretched, so d ln m/d ln V is 1.61. The net moment changes by −0.022 and +0.020 μB per formula unit.", "The remaining notes are on the crystal's structure and ground state.", "The magnetic order is undecided, since the lowest states are too close to rank with confidence."]}, "run_times": {"this_property": ["r²SCAN relaxation in a fixed cell, 7 runs (8 atoms, 648 k-points, spin-polarised): from 11 s (2 steps) to 22 s (4 steps) on 16 vCPUs (AMD EPYC), summing to 1.8 min."]}}